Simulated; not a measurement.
{"formula": "LaPt2", "space_group": "Fd-3m", "property": "relaxed structure and ground state", "method": {"name": "B3LYP", "program": "dft", "in_general": "The crystal is relaxed with density functional theory in a plane-wave PAW code, using B3LYP, a hybrid functional that was fitted to molecules, with a fifth of exact exchange, with spin. DFT starts from a learned potential's guess (PET-MAD or PET-OMat) where that lies near the starting structure, and from the starting structure too where the guess goes far. A few collinear magnetic orders are tried wherever a moment survives, and the relaxation keeps the starting symmetry unless such an order lowers it. All this is at 0 K, for perfectly ordered crystals, without zero-point energy, spin–orbit coupling, a Hubbard U or long-range dispersion forces. Here r²SCAN relaxes each crystal first and searches its magnetic orders. B3LYP then relaxes it again on a coarser k-mesh, and its energy is corrected to the usual mesh by the change that r²SCAN shows between the two. In HSE06, where we tested it, that leaves an error of about 2 meV per atom in an insulator, and up to 20 in a metal. Where both functionals give a crystal no moments and a gap of over 0.15 eV, and r²SCAN shows that the coarser mesh displaces its structure, that is corrected in the same way."}, "notes": ["B3LYP began from r²SCAN's result, and ran on a coarser k-mesh. Its energy is corrected to the usual mesh by the change that r²SCAN shows between the two, which in a metal leaves it uncertain by 5 to 20 meV per atom."], "structure": {"origin_choice": 2, "cell": {"a": 7.951}, "sites": [["La", "8a", 0.125, 0.125, 0.125], ["Pt", "16d", 0.5, 0.5, 0.5]], "relaxed_in": "B3LYP", "starting_structure": "a measured one from the Crystallography Open Database", "before_relaxation": {"space_group": "Fd-3m", "origin_choice": 2, "cell": {"a": 7.781}, "sites": [["La", "8a", 0.125, 0.125, 0.125], ["Pt", "16d", 0.5, 0.5, 0.5]]}}, "values": {"volume_Å3_per_atom": 20.94, "density_g_per_cm3": 13.98, "formation_energy_eV_per_atom": -1.243, "band_gap_eV": 0.0, "magnetic_order": "none"}, "measured": ["Measured at an unlisted temperature: a = 7.781 Å (Erdmann and Keller, Journal of Solid State Chemistry 7, 40, 1973; COD 1523578). The relaxed volume is 6.7% larger."], "notes_on_the_results": {"notes": ["Relaxed LaPt₂: space group Fd-3m, 6 atoms in the primitive cell, 20.94 Å³ per atom, 13.98 g/cm³", "Neighbours: La has 12 Pt at 3.30 Å and 4 La at 3.44 Å. Pt has 6 Pt at 2.81 Å and 6 La at 3.30 Å [icosahedron].", "Formation energy: −1.243 eV per atom, from double hcp La (space group P6_3/mmc) and fcc Pt (space group Fm-3m, ferromagnetic in the lowest state that our search found in B3LYP, unlike the real metal).", "Magnetism: no moments. No lower state with moments came from a search in r²SCAN, or from a start with high spins in B3LYP.", "r²SCAN had relaxed the crystal to 19.95 Å³ per atom.", "Band gap (B3LYP): none, so it is a metal."]}, "run_times": {"this_calculation": ["r²SCAN single point, 7 runs (6 atoms): from 2 s (5×5×5 k-mesh) to 5 s (9×9×9 k-mesh) on 4 vCPUs (AMD EPYC), summing to 27 s.", "r²SCAN relaxation (6 atoms, 7×7×7 k-mesh, 4 steps): 9 s on 4 vCPUs (AMD EPYC).", "B3LYP single point, 3 runs (6 atoms, 5×5×5 k-mesh): from 22 s to 64 s (spin-polarised) on 16 vCPUs, summing to 2.3 min.", "B3LYP relaxation (6 atoms, 5×5×5 k-mesh, 5 steps): 2.4 min on 16 vCPUs (AMD EPYC).", "Together these used 77 vCPU-minutes."]}}